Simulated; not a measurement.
{"material": "amorphous Ge₃₁Se₅₂Te₁₇", "family": "infrared chalcogenide glasses", "design": {"base": "Se", "second": "Te", "second_percent": 17, "third": "Ge", "third_percent": 31, "fourth": null, "fourth_percent": 0}, "nominal_atomic_percent": {"Ge": 31.0, "Se": 52.0, "Te": 17.0}, "method": "One cell of this glass, which learned potentials quenched from the melt and DFT then relaxed. One cell's values scatter about the glass's. The melts were cooled under a load, which was chosen to bring six trial glasses near their measured densities. So fast a quench leaves more disorder than a real glass has, and the composition may really crystallise or unmix. VASP then calculated the cells in r²SCAN+rVV10 at one k-point, without spin. A cell counts as relaxed if no force is over 0.15 eV/Å. A learned potential proposes how the ions follow a strain or a field, and directions in which it slides are pinned. That can leave one cell's modulus a fifth too high. The moduli are Voigt's averages, an upper bound. Neighbours are counted within 0.4 Å of the sum of their covalent radii but not across four-membered rings, and their means are over the atoms. The mean bond length averages each kind of bond's median. The formation energy is from the elements' crystals and molecules, whose runs had their own cutoff and k-meshes, with no correction. The electrons' responses are plain r²SCAN's. The spectrum is of independent electrons on a finer mesh, with the empty bands raised by HSE06's shift. Tauc's line is fitted where α is 100,000 to 400,000 per cm. The index is at 1550 nm, from that spectrum alone. The index leaves out the defects' absorption, below the Tauc gap or under 0.25 eV in r²SCAN. A nearly gapless cell's index can be a fifth from the others'.", "check_against_measurements": {"summary": "Against measurements on chalcogenide films and glasses, this method's mean error, and its root-mean-square error in a change, were: density 3% low and 4% (32 cases, and 1 with no value); Young's modulus 14% low and 20% (32 cases); index 7% high and 11% (18 cases); dielectric constant κ 4% high and 24% (8 cases, and 2 with no value); Tauc gap 22% low and 29% (27 cases). Over amorphous materials of all sorts, they were 1% high and 2% for 50 bond lengths, and 1% high and 13% for 53 coordination numbers. Between like materials the Tauc gap did no better than predicting no change. There were too few cases to judge dielectric constant κ. No formation energy or thermal conductivity was compared.", "properties": {"density": {"bar": "met", "least_change_taken_as_resolved": "10%"}, "Young's modulus": {"bar": "missed, with an error in a change of 20%, against a bar of 13% and 44% for predicting no change", "least_change_taken_as_resolved": "22%"}, "refractive index": {"bar": "missed, with an error in a change of 11%, against a bar of 3.5% and 22% for predicting no change", "least_change_taken_as_resolved": "13%"}, "mean bond length": {"bar": "missed, with an error in a change of 2.7% among films, against a bar of 2% and 22% for predicting no change", "least_change_taken_as_resolved": "4%"}, "mean coordination number": {"bar": "missed, with an error in a change of 13% (15% among films), against a bar of 10% and 69% for predicting no change", "least_change_taken_as_resolved": "17%"}}, "failed": {"Tauc gap, between like materials": "an error in a change of 29%, against a bar of 9% and 24% for predicting no change"}}, "atoms_in_the_cell": {"Ge": 31, "Se": 52, "Te": 17}, "density_g_per_cm3": 4.475, "youngs_modulus_gpa": 14.696, "mean_coordination": 2.62, "mean_bond_length_angstrom": 2.439, "formation_energy_ev_per_atom": -0.134, "static_dielectric_constant": 10.994, "refractive_index": 2.795, "tauc_gap_ev": 1.165, "bulk_modulus_gpa": 13.301, "shear_modulus_gpa": 5.584, "electronic_dielectric_constant": 7.47, "hse06_gap_between_levels_at_gamma_ev": 1.305, "failures": [], "structure_from_the_learned_potential": {"cubic_cell_side_angstrom": 14.641, "positions_angstrom": {"Ge": [[7.632, 12.738, 2.69], [0.719, 0.974, 1.289], [2.183, 2.109, 3.898], [0.375, 0.405, 9.291], [7.936, 2.886, 12.858], [6.167, 7.612, 10.225], [4.456, 13.749, 3.889], [1.835, 3.964, 0.454], [13.498, 5.995, 6.289], [13.897, 11.02, 2.742], [9.491, 2.503, 5.566], [5.433, 1.143, 10.591], [6.487, 10.744, 11.379], [6.83, 10.488, 1.879], [11.097, 4.96, 3.542], [9.782, 9.298, 9.28], [14.007, 3.772, 10.269], [12.861, 7.633, 3.555], [11.537, 1.48, 9.116], [11.366, 3.294, 12.597], [4.286, 3.14, 12.39], [0.4, 9.776, 11.966], [3.091, 13.897, 8.307], [5.998, 8.49, 3.073], [0.429, 7.062, 9.258], [3.708, 5.658, 4.767], [12.035, 10.34, 11.939], [7.582, 5.341, 4.182], [3.849, 7.273, 8.256], [8.895, 11.797, 14.071], [3.086, 10.705, 2.392]], "Se": [[1.0, 9.865, 1.595], [5.91, 14.287, 2.095], [8.567, 4.576, 6.219], [11.633, 2.874, 4.564], [10.056, 10.957, 5.627], [2.361, 4.396, 12.836], [1.78, 8.366, 7.818], [11.226, 1.193, 11.464], [8.804, 1.566, 14.638], [12.872, 7.178, 8.478], [7.445, 7.665, 4.743], [4.165, 0.773, 12.596], [1.655, 13.199, 10.05], [13.051, 12.933, 1.496], [4.413, 5.309, 7.115], [6.833, 12.474, 12.996], [6.04, 4.084, 13.657], [0.23, 0.787, 3.61], [3.012, 1.998, 1.465], [4.025, 6.708, 10.579], [13.454, 9.723, 13.736], [14.346, 2.9, 0.335], [9.46, 13.189, 1.281], [8.542, 9.658, 0.436], [1.631, 4.178, 4.71], [1.851, 1.162, 7.587], [13.716, 10.884, 10.325], [9.165, 7.347, 8.068], [11.195, 6.793, 5.139], [5.414, 14.236, 8.819], [2.386, 10.837, 12.714], [0.037, 7.838, 4.982], [4.631, 3.306, 10.062], [0.289, 1.798, 11.178], [9.051, 4.941, 2.353], [12.938, 14.332, 8.417], [7.896, 1.418, 4.175], [6.988, 8.595, 12.224], [5.406, 12.434, 5.666], [12.046, 9.54, 2.418], [12.842, 5.7, 2.129], [10.682, 8.506, 11.331], [2.411, 12.869, 3.144], [7.736, 1.246, 11.113], [12.305, 3.63, 8.61], [1.177, 4.804, 9.138], [3.99, 1.123, 5.058], [13.1, 4.886, 12.174], [0.754, 7.468, 11.557], [9.445, 4.601, 12.242], [5.832, 6.981, 1.211], [2.041, 5.956, 1.717]], "Te": [[11.577, 9.805, 7.399], [5.664, 9.186, 8.156], [9.341, 1.103, 7.778], [11.609, 12.919, 4.955], [14.064, 11.713, 5.25], [0.285, 13.469, 14.525], [8.452, 13.645, 5.045], [11.171, 2.441, 0.431], [4.757, 10.986, 0.401], [3.533, 7.51, 0.331], [8.126, 11.325, 9.369], [10.772, 12.513, 12.444], [5.5, 3.951, 3.683], [7.702, 5.755, 9.42], [3.164, 11.832, 6.718], [3.733, 8.945, 4.219], [3.954, 10.618, 10.516]]}}, "structure_relaxed_by_dft": {"cubic_cell_side_angstrom": 14.681, "positions_angstrom": {"Ge": [[7.668, 12.783, 2.689], [0.643, 0.943, 1.238], [2.16, 2.097, 3.84], [0.388, 0.425, 9.266], [7.974, 2.915, 12.856], [6.177, 7.59, 10.273], [4.447, 13.794, 3.864], [1.836, 3.967, 0.465], [13.551, 5.953, 6.341], [13.93, 10.983, 2.826], [9.471, 2.532, 5.602], [5.441, 1.166, 10.596], [6.521, 10.738, 11.438], [6.841, 10.523, 1.914], [11.125, 4.904, 3.54], [9.834, 9.289, 9.371], [14.057, 3.808, 10.323], [12.917, 7.572, 3.572], [11.587, 1.516, 9.14], [11.426, 3.272, 12.614], [4.312, 3.175, 12.417], [0.462, 9.952, 12.002], [3.129, 14.007, 8.266], [6.018, 8.511, 3.095], [0.408, 7.136, 9.328], [3.682, 5.702, 4.781], [12.104, 10.399, 11.965], [7.607, 5.392, 4.199], [3.827, 7.265, 8.297], [8.874, 11.799, 14.099], [3.072, 10.77, 2.426]], "Se": [[0.996, 9.866, 1.648], [5.92, 14.319, 2.085], [8.607, 4.646, 6.233], [11.62, 2.8, 4.556], [10.092, 10.986, 5.629], [2.389, 4.427, 12.892], [1.762, 8.41, 7.864], [11.388, 1.165, 11.484], [8.865, 1.571, 14.6], [12.888, 7.202, 8.518], [7.501, 7.717, 4.759], [4.146, 0.804, 12.599], [1.709, 13.272, 10.027], [13.056, 12.964, 1.706], [4.287, 5.273, 7.151], [6.806, 12.485, 13.04], [6.08, 4.131, 13.663], [0.195, 0.778, 3.574], [2.957, 1.947, 1.407], [4.019, 6.703, 10.631], [13.55, 9.923, 13.785], [14.363, 2.891, 0.278], [9.459, 13.231, 1.215], [8.539, 9.674, 0.429], [1.611, 4.19, 4.576], [1.839, 1.209, 7.547], [13.766, 11.012, 10.353], [9.161, 7.346, 8.18], [11.254, 6.708, 5.168], [5.454, 14.346, 8.776], [2.386, 11.09, 12.715], [0.075, 7.764, 4.986], [4.689, 3.358, 10.082], [0.345, 1.823, 11.161], [9.068, 4.947, 2.364], [12.972, 14.424, 8.368], [7.779, 1.461, 4.334], [7.08, 8.575, 12.241], [5.417, 12.488, 5.632], [12.094, 9.489, 2.463], [12.865, 5.648, 2.119], [10.794, 8.516, 11.417], [2.367, 12.92, 3.16], [7.736, 1.192, 11.201], [12.366, 3.667, 8.646], [1.196, 4.886, 9.253], [3.969, 1.148, 5.014], [13.147, 4.9, 12.234], [0.739, 7.614, 11.619], [9.515, 4.562, 12.143], [5.871, 6.945, 1.267], [2.075, 5.992, 1.699]], "Te": [[11.566, 9.716, 7.39], [5.68, 9.201, 8.217], [9.344, 1.219, 7.851], [11.723, 12.885, 4.964], [14.114, 11.566, 5.341], [0.123, 13.435, 14.615], [8.55, 13.704, 5.0], [11.215, 2.468, 0.419], [4.742, 11.012, 0.444], [3.617, 7.466, 0.292], [8.136, 11.307, 9.41], [10.74, 12.522, 12.453], [5.522, 3.981, 3.758], [7.668, 5.709, 9.47], [3.217, 11.902, 6.751], [3.753, 8.998, 4.224], [4.026, 10.6, 10.521]]}}, "run_times": ["melt and quench on a learned NEP in LAMMPS, and an anneal on PET-MAD-S 1.6, 6 runs (100 atoms): 900 to 1,149 s each on 4 vCPUs (AMD EPYC).", "r²SCAN+rVV10 relaxation in VASP, 6 runs (100 atoms): 387 to 1,464 s each on 16 vCPUs (AMD EPYC, Intel Xeon).", "r²SCAN response to a field in VASP, 4 runs (100 atoms): 1,895 to 2,619 s each on 16 vCPUs (AMD EPYC, Intel Xeon).", "r²SCAN+rVV10 force constants in VASP, 4 runs (100 atoms): 375 to 972 s each on 16 vCPUs (AMD EPYC, Intel Xeon).", "r²SCAN+rVV10 elastic constants in VASP, 6 runs (100 atoms): 703 to 1,572 s each on 16 vCPUs (AMD EPYC, Intel Xeon).", "HSE06 levels in VASP, 4 runs (100 atoms): 200 to 372 s each on 16 vCPUs (AMD EPYC, Intel Xeon).", "r²SCAN optical spectrum in VASP, 4 runs (100 atoms): 426 to 1,044 s each on 16 vCPUs (AMD EPYC, Intel Xeon)."]}